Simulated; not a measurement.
{"formula": "Sc2MnNiGa4", "space_group": "Amm2", "property": "Bader charges", "method": {"name": "r²SCAN, with Bader's analysis of the density", "program": "our DFT code", "known_error": "In our tests on over 100 crystals, our DFT code's and VASP's mean charges of an element differed by 0.01 e in the median, and by about 0.3 e at most, in perchlorates, where our DFT code's match a calculation with all the electrons."}, "notes": ["Sites are numbered by element in the order of the structure's list, and are given only where an element's atoms differ by 0.05 e or more.", "A Bader charge is not an oxidation state: in a salt it's usually smaller, and in an alloy it also counts how the atoms share the space.", "Our own script averages the atoms' charges, and gives any maximum of the density on a bond between two like atoms of a non-metal or metalloid to those atoms.", "Electrons between the atoms, as in an electride, count as an atom's unless the density has a maximum there.", "The remaining notes are on the crystal's structure and ground state.", "r²SCAN can give a metal moments that are too large, or that the real one lacks, and can choose the wrong order."], "structure": {"cell": {"a": 6.333, "b": 4.132, "c": 9.834}, "sites": [["Sc", "2a", 0, 0, 0], ["Sc", "2b", 0.5, 0, 0.1559], ["Mn", "2a", 0, 0, 0.284], ["Ni", "2b", 0.5, 0, 0.8745], ["Ga", "4c", 0.2071, 0, 0.7085], ["Ga", "4c", 0.306, 0, 0.448]], "relaxed_in": "r²SCAN", "starting_structure": "a calculated one from the Open Quantum Materials Database"}, "values": {"mean_charges_e": {"Sc": 1.53, "Mn": -0.11, "Ni": -0.76, "Ga": -0.55}, "charges_of_unlike_sites_e": {"Ga1": -0.63, "Ga2": -0.46}, "mean_basin_volumes_Å3": {"Sc": 11.6, "Mn": 15.3, "Ni": 16.1, "Ga": 18.5}}, "ground_state": {"method": "r²SCAN", "program": "our DFT code", "energy_above_hull_meV_per_atom": 58, "magnetic_order": "antiferromagnetic"}, "run_times": {"this_property": ["Our DFT code, r²SCAN single point with Bader charges (16 atoms, 384 k-points, spin-polarised): 35 s on 16 vCPUs (AMD EPYC)."]}}